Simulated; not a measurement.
{"formula": "YCoB4", "space_group": "Pbam", "property": "magnetic moments under pressure", "method": {"name": "r²SCAN, from cells of slightly less and more volume with the shape and atoms relaxed, at 0 K", "program": "dft", "known_error": "In our tests of r²SCAN on three strongly magnetic metals, the net moment's fall with pressure was within 12% of the measured one in two of them, but three times too small in YFe₂, and in 29 crystals whose d ln m/d ln V was 1 or more, another meta-GGA found no magnetic order in half, and typically differed by a factor of two in the rest."}, "notes": ["The remaining notes are on the crystal's structure and ground state.", "r²SCAN can give a metal moments that are too large, or that the real one lacks, and can choose the wrong order."], "values": {"log_moment_slope_with_log_volume": 4.03, "hydrostatic_bulk_modulus_GPa": 197}, "structure": {"cell": {"a": 5.889, "b": 11.409, "c": 3.395}, "sites": [["Y", "4g", 0.1263, 0.1507, 0], ["Co", "4g", 0.1326, 0.4118, 0], ["B", "4h", 0.0233, 0.6902, 0.5], ["B", "4h", 0.1123, 0.5463, 0.5], ["B", "4h", 0.1392, 0.9674, 0.5], ["B", "4h", 0.2182, 0.8162, 0.5]], "relaxed_in": "r²SCAN", "starting_structure": "a calculated one from the Materials Project"}, "ground_state": {"method": "r²SCAN", "program": "dft", "energy_above_hull_meV_per_atom": 0, "magnetic_order": "antiferromagnetic"}, "notes_on_the_results": {"notes": ["With 2% less and more volume (steps of 0.02 in ln V), and the shape and atoms relaxed, in the same magnetic order, the pressure changes by +4.09 and −3.79 GPa, which is a bulk modulus of 197 GPa. Each 1% of volume changes a by 0.28%, b by 0.27% and c by 0.45%.", "The integral of the spin density's size, which is 0.20 μB per atom, changes by −8.51% when squeezed and by +7.63% when stretched, so d ln m/d ln V is 4.03."]}, "run_times": {"this_property": ["r²SCAN relaxation in a fixed cell, 6 runs (48 atoms, 180 k-points, spin-polarised): from 38 s to 2.5 min (both of those: 4 steps) on 16 vCPUs, summing to 7.7 min."]}}